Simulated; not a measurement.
{"formula": "ZnAl5", "space_group": "P4/mmm", "property": "orbital make-up of the electronic states", "method": {"name": "r²SCAN, with Löwdin's projections of the states", "program": "our DFT code", "known_error": "In our tests on 61 crystals, our DFT code and VASP agreed within 0.05 eV on a centre and 1 point on a share nine times in ten, but another choice of orbitals often changes a share by 10 to 60% of itself, and typically moves a centre by 0.1 eV, or by 0.3 for an early metal's d and 0.7 for a metal's p."}, "notes": ["Our DFT code projects the states on free atoms' orbitals, made orthogonal by Löwdin's method, and our own script averages over energy, so counts and shares are approximate.", "A shell's centre is the mean energy of the middle 80% of its filled states, over all its element's atoms, and its marks are the means around their 10% and 90% points. Its count includes its share of the bonds, so a formally empty shell has one too.", "In our tests against measurement (in arXiv:1505.05245 and arXiv:2007.11150), r²SCAN put the d states of Zn and Cd 1.6 to 3.2 eV too high.", "Energies are from the Fermi level, and states are counted down to −17 eV. A shell may have gaps between its marks, so its centre is a mean and needn't be a level. Weight in a distant band can pull a mark far out, and the centre too.", "Densities of states are of both spins, and are converged to about 5%, except beside narrow peaks and in dips. Those at the Fermi level are averaged over about 0.1 eV, so beside a steep edge they take in its tail.", "The rest of the states lies in shells that aren't named, such as most elements' outer s, or in no orbital, as between the atoms. Most metals' empty p shells aren't projected on, so their neighbours' counts and shares take in part of that weight."], "values": {"filled_shells": {"Zn 3d": {"electrons_per_atom": 9.9, "centre_eV": -7.99, "lower_mark_eV": -8.4, "upper_mark_eV": -7.5}, "Al 3p": {"electrons_per_atom": 2.2, "centre_eV": -4.51, "lower_mark_eV": -9.1, "upper_mark_eV": -0.9}}, "states_at_the_fermi_level_per_eV_per_atom": 0.32, "mean_states_per_eV_per_atom_in_ranges_from_the_fermi_level": {"−1.5 to 0 eV": 0.34, "−0.3 to 0 eV": 0.35, "0 to 0.3 eV": 0.31, "0 to 1.5 eV": 0.36}, "shares_at_the_fermi_level_percent": {"Al 3p": 62, "Zn 3d": 1, "the rest": 37}, "states_at_the_fermi_level_per_eV_per_atom_of_its_element": {"Zn 3d": 0.013, "Al 3p": 0.24}}, "structure": {"cell": {"a": 2.813, "c": 11.905}, "sites": [["Zn", "1a", 0, 0, 0], ["Al", "1d", 0.5, 0.5, 0.5], ["Al", "2g", 0, 0, 0.3317], ["Al", "2h", 0.5, 0.5, 0.1622]], "relaxed_in": "r²SCAN", "starting_structure": "a calculated one from the Alexandria database"}, "ground_state": {"method": "r²SCAN", "program": "our DFT code", "energy_above_hull_meV_per_atom": 14, "magnetic_order": "none"}, "notes_on_the_results": {"notes": ["Within 1.5 eV of the Fermi level the density of states, per eV and atom and averaged over about 0.1 eV, is highest (0.40) at +0.80 eV. Within 1.5 eV of the Fermi level it is lowest (0.30) at +0.15 eV."]}, "run_times": {"this_property": ["Our DFT code, r²SCAN single point with density of states (6 atoms, 507 k-points, 3,174-point k-mesh for the density of states): 13 s on 4 vCPUs (AMD EPYC)."]}}